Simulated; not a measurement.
{"formula": "Mn2AgAu8", "space_group": "C2/m", "property": "orbital make-up of the electronic states", "method": {"name": "r²SCAN, with Löwdin's projections of the states", "program": "our DFT code", "known_error": "In our tests on 61 crystals, our DFT code and VASP agreed within 0.05 eV on a centre and 1 point on a share nine times in ten, but another choice of orbitals often changes a share by 10 to 60% of itself, and typically moves a centre by 0.1 eV, or by 0.3 for an early metal's d and 0.7 for a metal's p."}, "notes": ["Our DFT code projects the states on free atoms' orbitals, made orthogonal by Löwdin's method, and our own script averages over energy, so counts and shares are approximate.", "A shell's centre is the mean energy of the middle 80% of its filled states, over all its element's atoms, and its marks are the means around their 10% and 90% points. Its count includes its share of the bonds, so a formally empty shell has one too.", "Energies are from the Fermi level, and states are counted down to −12 eV. A shell may have gaps between its marks, so its centre is a mean and needn't be a level. Weight in a distant band can pull a mark far out, and the centre too.", "Densities of states are of both spins, and are converged to about 5%, except beside narrow peaks and in dips. Those at the Fermi level are averaged over about 0.1 eV, so beside a steep edge they take in its tail.", "These states are calculated without spin–orbit coupling, which would split Au 5d.", "The remaining notes are on the crystal's structure and ground state.", "r²SCAN can give a metal moments that are too large, or that the real one lacks, and can choose the wrong order."], "caution": "Some of these results are doubtful; see the notes after them.", "values": {"filled_shells": {"Mn 3d": {"electrons_per_atom": 5.4, "centre_eV": -3.62, "lower_mark_eV": -5.7, "upper_mark_eV": -2.1}, "Ag 4d": {"electrons_per_atom": 9.9, "centre_eV": -4.57, "lower_mark_eV": -6.3, "upper_mark_eV": -2.9}, "Au 5d": {"electrons_per_atom": 9.7, "centre_eV": -4.61, "lower_mark_eV": -6.5, "upper_mark_eV": -2.7}}, "states_at_the_fermi_level_per_eV_per_atom": 0.32, "mean_states_per_eV_per_atom_in_ranges_from_the_fermi_level": {"−1.5 to 0 eV": 0.3, "−0.3 to 0 eV": 0.29, "0 to 0.3 eV": 0.31, "0 to 1.5 eV": 0.4}, "shares_at_the_fermi_level_percent": {"Mn 3d": 18, "Au 5d": 17, "Ag 4d": 1, "the rest": 63}, "states_at_the_fermi_level_per_eV_per_atom_of_its_element": {"Mn 3d": 0.31, "Ag 4d": 0.052, "Au 5d": 0.076}}, "structure": {"cell": {"a": 14.701, "b": 4.071, "c": 6.562, "beta": 106.36}, "sites": [["Mn", "4i", 0.2753, 0, 0.3541], ["Ag", "2a", 0, 0, 0], ["Au", "4i", 0.099, 0, 0.4603], ["Au", "4i", 0.1818, 0, 0.9133], ["Au", "4i", 0.3573, 0, 0.8], ["Au", "4i", 0.4544, 0, 0.2718]], "relaxed_in": "r²SCAN", "starting_structure": "a calculated one from the Alexandria database"}, "ground_state": {"method": "r²SCAN", "program": "our DFT code", "energy_above_hull_meV_per_atom": 20, "magnetic_order": "antiferromagnetic"}, "notes_on_the_results": {"notes": ["Within 1.5 eV of the Fermi level the density of states, per eV and atom and averaged over about 0.1 eV, is highest (0.62) at the upper end of that range. Within 1.5 eV of the Fermi level it is lowest (0.26) at −0.30 eV.", "The rest of the states lies in shells that aren't named, such as most elements' outer s, or in no orbital, as between the atoms. At the Fermi level it is so large that the named shells are a poor description. Most metals' empty p shells aren't projected on, so their neighbours' counts and shares take in part of that weight."]}, "run_times": {"this_property": ["Our DFT code, r²SCAN single point with density of states (22 atoms, 9×9×9 k-mesh, 17×17×17 k-mesh for the density of states, spin-polarised): 16 min on 16 vCPUs (AMD EPYC)."]}}